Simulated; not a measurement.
{"formula": "In4AsP3", "space_group": "P-43m", "property": "a dopant's or impurity's charge states, levels and formation energy", "of": {"defect": "interstitial Ti"}, "series": ["Guests between the atoms in In4AsP3 (P-43m)", "Ti between the atoms in different crystals"], "results": {"r²SCAN+rVV10": {"method": {"name": "r²SCAN+rVV10 supercell at one k-point, searched from several starting structures in PBEsol, corrected for its size, and set against HSE06's band edges, with the energies of the states that are stable or nearly so from a larger supercell of 96 atoms at four k-points", "program": "VASP 6.6.1 for the supercells and the alignment of the band edges, and our DFT code for the host's permittivities, gap in HSE06 and competing phases, with our own scripts for the search, the relaxations and the size correction", "known_error": "As it's run here, against 10 measured levels of interstitials (all in Si or Ge), this method was 0.08 eV off on average, or 7% of the gap (18% at worst), where guessing mid-gap is 27% off. Any that it didn't find in the gap (2) count as at its edge. That passed our mark. The tests of the method as it's run here weren't blind: the calculation, and our rules for which values count, were refined after results on those cases had been seen, though nothing was fitted to them. Formation energies were checked only for 8 interstitial 3d metals in Si, and were 0.43 eV (16%) from measured ones on average, and mostly too low.", "formation_energies": "They are VASP's, all lowered by 0.07 eV, which is our DFT code's difference from it on single points at a charge of +2, each with its own elements. That is because VASP's PAW files here are lighter."}, "values": {"host_band_gap_in_HSE06_eV": 1.15, "stable_charges": [4, 3, 2, 1, 0], "further_charges_may_be_stable": true, "transition_levels": [{"charges": "+4/+3", "above_valence_band_eV": 0.24, "below_conduction_band_eV": 0.91}, {"charges": "+3/+2", "above_valence_band_eV": 0.47, "below_conduction_band_eV": 0.67}, {"charges": "+2/+1", "above_valence_band_eV": 0.97, "below_conduction_band_eV": 0.17}, {"charges": "+1/0", "above_valence_band_eV": null, "below_conduction_band_eV": null}], "formation_energy_with_fermi_level_at_valence_band_top_eV": {"+4": 0.92, "+3": 1.16, "+2": 1.63, "+1": 2.6, "0": null}, "formation_energy_with_fermi_level_in_mid_gap_eV": 2.77, "growth_for_these_energies": {"favours_the_defect": "most", "chemical_potentials_from_elements_at_0_K_eV": {"Ti": -1.98}, "in_equilibrium_with": ["elemental In", "solid InP from the Materials Project", "solid TiP from the Materials Project"]}, "unpaired_electrons": {"+4": 0, "+3": 1, "+2": 2, "+1": 3}, "capture_of_a_carrier": {"check_of_the_relaxation_energy": {"method": "r²SCAN+rVV10 in VASP, on its own structures, corrected for each cell's size", "in_the_first_supercell_at_one_k_point_eV": 0.16, "in_96_atoms_with_four_k_points_eV": 0.16}, "charge_before": 3, "captures": "electron", "zero_phonon_line_eV": 0.67, "relaxation_energy_eV": 0.16, "mean_phonon_energy_meV": 24, "huang_rhys_factor": 6.4, "classical_barrier_to_nonradiative_capture_eV": 0.42, "emission_peak_if_radiative_eV": 0.52, "emission_width_at_300_K_eV": 0.22}}, "bader_charges": {"method": "Bader's partition of r²SCAN+rVV10's density in our DFT code, on VASP's structures and spins, in units of e. They are usually much smaller than formal charges.", "by_the_cell's_charge": {"+4": {"guest": 1.55, "nearest_neighbours": [{"element": "As", "count": 1, "mean_charge": -0.94, "in_the_perfect_crystal": -0.86}, {"element": "P", "count": 3, "mean_charge": -1.06, "in_the_perfect_crystal": -0.96}]}, "+3": {"guest": 1.45, "nearest_neighbours": [{"element": "As", "count": 1, "mean_charge": -0.96, "in_the_perfect_crystal": -0.86}, {"element": "P", "count": 3, "mean_charge": -1.08, "in_the_perfect_crystal": -0.96}]}, "+2": {"guest": 1.29, "nearest_neighbours": [{"element": "In", "count": 1, "mean_charge": 0.9, "in_the_perfect_crystal": 0.94}, {"element": "As", "count": 1, "mean_charge": -0.97, "in_the_perfect_crystal": -0.86}, {"element": "P", "count": 3, "mean_charge": -1.09, "in_the_perfect_crystal": -0.96}]}, "+1": {"guest": 1.07, "nearest_neighbours": [{"element": "In", "count": 4, "mean_charge": 0.85, "in_the_perfect_crystal": 0.93}, {"element": "As", "count": 2, "mean_charge": -0.92, "in_the_perfect_crystal": -0.86}, {"element": "P", "count": 4, "mean_charge": -1.04, "in_the_perfect_crystal": -0.96}]}}}, "second_code": {"method": "Our DFT code repeated the stable states in r²SCAN+rVV10 as single points on VASP's structures and spins, with its own PAW files and its own energies of the elements. It then searched each for a lower electronic state, with the spin free and the atoms held. The structures, the band edges, any change in a larger supercell and any hydrogen-like estimate are taken from the first calculation, so those aren't checked.", "levels_above_valence_band": {"(+4/+3)": {"VASP_eV": 0.24, "dft_eV": 0.24, "difference_as_percent_of_the_gap": 0.2}, "(+3/+2)": {"VASP_eV": 0.47, "dft_eV": 0.48, "difference_as_percent_of_the_gap": 1.0}, "(+2/+1)": {"VASP_eV": 0.97, "dft_eV": 0.97, "difference_as_percent_of_the_gap": 0.2}}, "formation_energy_from_the_elements_in_mid_gap": {"VASP_eV": 0.86, "dft_eV": 0.79, "difference_as_percent": -8.1}, "search_by_charge": {"+4": "It found no state more than 0.05 eV lower.", "+3": "It found no state more than 0.05 eV lower.", "+2": "It found no state more than 0.05 eV lower.", "+1": "It found no state more than 0.05 eV lower."}}, "g0w0": {"method": "Our DFT code ran G₀W₀ from r²SCAN, without spin–orbit coupling, on the host's own cell, with a k-mesh of 3×3×3, and on the defect's closed shells, with the supercell's 48 sites and one k-point. A closed shell's quasiparticle gives the level with the atoms held, and our own code corrects that for the cell's size, taking its charge as a point. VASP's energy of the relaxation that follows is added where an electron leaves, and subtracted where one arrives. A level that takes several electrons at once is the mean of its steps. These levels weren't converged in the cell's size or checked against measurements, and a d or f level can depend strongly on the functional from which G₀W₀ starts.", "host's_gap_eV": 1.13, "levels": {"(+4/+3)": {"r²SCAN+rVV10's_level_as_percent_of_HSE06's_gap": 21, "G₀W₀'s_level_above_its_valence_band_eV": 0.34, "as_percent_of_its_gap": 30, "steps": [{"from_charge": 4, "to_charge": 3, "G₀W₀'s_level_with_the_atoms_held_eV": 0.3, "r²SCAN+rVV10's_relaxation_energy_eV": 0.12, "change_in_a_larger_supercell_eV": 0.15}]}}}}, "HSE06": {"method": {"name": "HSE06 supercell at one k-point, with the atoms relaxed from where r²SCAN+rVV10 left them after a search in PBEsol, and corrected for its size, with r²SCAN+rVV10's changes of energy in a larger supercell of 96 atoms at four k-points", "program": "Our DFT code, after the semilocal runs in VASP 6.6.1, with our own scripts for the search, the relaxations and the size correction", "known_error": "As it's run here, against 9 measured levels of interstitials (all in Si or Ge), this method was 0.13 eV off on average, or 12% of the gap (28% at worst), where guessing mid-gap is 26% off. Any that it didn't find in the gap (2) count as at its edge. That missed our pass mark, since it lacked over a fifth of the levels. It gave no value for 1 more. The tests of the method as it's run here weren't blind: the calculation, and our rules for which values count, were refined after results on those cases had been seen, though nothing was fitted to them."}, "values": {"host_band_gap_eV": 1.15, "stable_charges": [4, 3, 2, 1, 0], "further_charges_may_be_stable": true, "transition_levels": [{"charges": "+4/+3", "above_valence_band_eV": 0.04, "below_conduction_band_eV": 1.11}, {"charges": "+3/+2", "above_valence_band_eV": 0.42, "below_conduction_band_eV": 0.72}, {"charges": "+2/+1", "above_valence_band_eV": 1.06, "below_conduction_band_eV": 0.08}, {"charges": "+1/0", "above_valence_band_eV": null, "below_conduction_band_eV": null}]}}, "DD-RSH-CAM": {"method": {"name": "DD-RSH-CAM supercell at one k-point, with the atoms relaxed from where r²SCAN+rVV10 left them after a search in PBEsol, and corrected for its size, with r²SCAN+rVV10's changes of energy in a larger supercell of 96 atoms at four k-points", "program": "Our DFT code, after the semilocal runs in VASP 6.6.1, with our own scripts for the search, the relaxations and the size correction", "known_error": "As it's run here, against 9 measured levels of interstitials (all in Si or Ge), this method was 0.23 eV off on average, or 20% of the gap (54% at worst), and mostly too high, where guessing mid-gap is 26% off. Any that it didn't find in the gap (2) count as at its edge. That missed our pass mark, since it lacked over a fifth of the levels. It gave no value for 1 more. The tests of the method as it's run here weren't blind: the calculation, and our rules for which values count, were refined after results on those cases had been seen, though nothing was fitted to them."}, "values": {"host_band_gap_eV": 1.18, "stable_charges": null, "transition_levels": [{"charges": "+3/+2", "above_valence_band_eV": 0.38, "below_conduction_band_eV": 0.8}, {"charges": "+2/+1", "above_valence_band_eV": null, "below_conduction_band_eV": null}, {"charges": "+1/0", "above_valence_band_eV": null, "below_conduction_band_eV": null}]}}}, "formation_energy_from_the_elements_in_mid_gap": {"about": "The guest comes from its element at 0 K, and any atom that it replaces returns to its own, so no compound limits their chemical potentials. The Fermi level is in the middle of HSE06's gap, and each method has its own lowest charge there. The elements have r²SCAN's structures and magnetic orders in each method, but for weak moments and moves worth under 0.05 eV, and any change that r²SCAN found in a larger supercell is added in each. Unless it's noted otherwise, the r²SCAN and rev-vdW-DF2 values are VASP's, shifted by our DFT code's difference from it on single points in r²SCAN. The HSE06 value comes from the same code and supercells as its levels, with no dispersion forces. The rev-vdW-DF2 value comes from single points in VASP on r²SCAN's structures and spins, at each charge within 0.5 eV of the lowest in r²SCAN. HSE06's and rev-vdW-DF2's formation energies haven't been checked against measurements. The charge in mid-gap is +2 in r²SCAN+rVV10, +2 in HSE06, +3 in rev-vdW-DF2. HSE06's value rests on elemental Ti, and a hybrid is poorly suited to a metal with partly filled d bands.", "r²SCAN+rVV10": {"program": "VASP, shifted towards our DFT code", "charge": 2, "energy_eV": 0.79}, "HSE06": {"program": "our DFT code", "charge": 2, "energy_eV": 0.55, "by_charge_with_fermi_level_at_valence_band_top_eV": {"+4": -1.06, "+3": -1.02, "+2": -0.59, "+1": 0.47}}, "rev-vdW-DF2": {"program": "VASP, shifted towards our DFT code", "charge": 3, "energy_eV": 1.07}, "agreement": {"on_the_sign": "they agree", "spread_eV": 0.52, "spread_as_percent_of_the_mean_size": 65}}, "explaining_quantities": {"about": "These are for the first supercell, and the charges that came out stable, except those whose energy is only an estimate. Each functional relaxes from the last one's structure, and stops once it's predicted to gain under 8 meV more (16 in r²SCAN, after its first step), so distances may be a few hundredths of an Å off its own minimum, or still the last one's. One k-point can split bonds that should be equal, by as much as 6% for a soft centre in a narrow gap, and so a splitting of that size doesn't show a real distortion. A guest's move off its site may be false too. Orbitals are Kohn–Sham ones at the supercell's one k-point, which misses the band edges, and count from that functional's own valence-band top with no correction for the cell's charge, so they aren't transition levels. The nearest atoms needn't all be bonded.", "host_band_edges_on_r²SCAN+rVV10's_structure_with_the_mean_potentials_aligned": {"r²SCAN+rVV10": {"valence_band_top_eV": 0.0, "conduction_band_bottom_eV": 0.81}, "HSE06": {"valence_band_top_eV": -0.21, "conduction_band_bottom_eV": 0.93}}, "host_static_permittivity_in_r²SCAN_principal_values": [13.2, 13.2, 13.2], "r²SCAN+rVV10": {"moments_and_shares": "within VASP's atomic spheres", "by_charge": {"+4": {"nearest_atoms_Å": {"P": [2.42, 2.43, 2.43], "As": [2.5]}, "largest_move_of_a_host_atom_Å": 0.23, "the_cell's_moment_μB": 0, "highest_filled_orbital": {"eV": -0.73, "percent_on_the_guest": 0}, "lowest_empty_orbital": {"eV": 0.74, "percent_on_the_guest": 64}}, "+3": {"nearest_atoms_Å": {"P": [2.46, 2.46, 2.47], "As": [2.56]}, "largest_move_of_a_host_atom_Å": 0.22, "the_cell's_moment_μB": 1, "moment_on_the_guest_μB": 0.71, "highest_filled_orbital": {"eV": 0.45, "percent_on_the_guest": 64}, "lowest_empty_orbital": {"eV": 0.82, "percent_on_the_guest": 70}}, "+2": {"nearest_atoms_Å": {"P": [2.49, 2.5, 2.52], "As": [2.61], "In": [3.04, 3.08, 3.09]}, "largest_move_of_a_host_atom_Å": 0.17, "the_cell's_moment_μB": 2, "moment_on_the_guest_μB": 1.25, "highest_filled_orbital": {"eV": 0.66, "percent_on_the_guest": 66}, "lowest_empty_orbital": {"eV": 1.29, "percent_on_the_guest": 68}}, "+1": {"nearest_atoms_Å": {"In": [2.83, 2.83, 2.83, 2.84], "P": [2.86, 2.88, 2.88, 2.9], "As": [2.93, 2.95]}, "largest_move_of_a_host_atom_Å": 0.26, "the_cell's_moment_μB": 3, "moment_on_the_guest_μB": 1.89, "highest_filled_orbital": {"eV": 0.99, "percent_on_the_guest": 79}, "lowest_empty_orbital": {"eV": 1.97, "percent_on_the_guest": 4}}}}, "HSE06": {"moments_and_shares": "Hirshfeld's and Voronoi's, in our DFT code", "by_charge": {"+4": {"nearest_atoms_Å": {"P": [2.41, 2.41, 2.41], "As": [2.49]}, "largest_move_of_a_host_atom_Å": 0.23, "the_cell's_moment_μB": 0, "highest_filled_orbital": {"eV": -0.76, "percent_on_the_guest": 0}, "lowest_empty_orbital": {"eV": 1.22, "percent_on_the_guest": 41}}, "+3": {"nearest_atoms_Å": {"P": [2.45, 2.46, 2.5], "As": [2.58]}, "largest_move_of_a_host_atom_Å": 0.23, "the_cell's_moment_μB": 1, "moment_on_the_guest_μB": 0.84, "highest_filled_orbital": {"eV": -0.11, "percent_on_the_guest": 46}, "lowest_empty_orbital": {"eV": 1.42, "percent_on_the_guest": 44}}, "+2": {"nearest_atoms_Å": {"P": [2.5, 2.53, 2.54], "As": [2.61], "In": [3.04, 3.08, 3.08]}, "largest_move_of_a_host_atom_Å": 0.17, "the_cell's_moment_μB": 2, "moment_on_the_guest_μB": 1.4, "highest_filled_orbital": {"eV": 0.38, "percent_on_the_guest": 47}, "lowest_empty_orbital": {"eV": 1.97, "percent_on_the_guest": 38}}, "+1": {"no_atom_moved_in_this_functional": true, "nearest_atoms_Å": {"In": [2.83, 2.83, 2.83, 2.84], "P": [2.86, 2.88, 2.88, 2.9], "As": [2.93, 2.95]}, "largest_move_of_a_host_atom_Å": 0.26, "the_cell's_moment_μB": 3, "moment_on_the_guest_μB": 2.05, "highest_filled_orbital": {"eV": 0.8, "percent_on_the_guest": 63}, "lowest_empty_orbital": {"eV": 2.4, "percent_on_the_guest": 4}}}}, "DD-RSH-CAM": {"moments_and_shares": "Hirshfeld's and Voronoi's, in our DFT code", "by_charge": {"+3": {"is_settled": false, "nearest_atoms_Å": {"P": [2.46, 2.46, 2.5], "As": [2.58]}, "largest_move_of_a_host_atom_Å": 0.22, "the_cell's_moment_μB": 1, "moment_on_the_guest_μB": 0.9, "highest_filled_orbital": {"eV": -0.55, "percent_on_the_guest": 25}, "lowest_empty_orbital": {"eV": 1.56, "percent_on_the_guest": 41}}, "+2": {"is_settled": false, "nearest_atoms_Å": {"P": [2.51, 2.54, 2.55], "As": [2.62], "In": [3.06, 3.08, 3.08, 3.14]}, "largest_move_of_a_host_atom_Å": 0.17, "the_cell's_moment_μB": 2, "moment_on_the_guest_μB": 1.48, "highest_filled_orbital": {"eV": 0.11, "percent_on_the_guest": 42}, "lowest_empty_orbital": {"eV": 2.18, "percent_on_the_guest": 26}}}}}, "structure": {"host": {"relaxed_in": "r²SCAN+rVV10", "relaxed_by": "our DFT code", "cell": {"a": 5.934}, "sites": [["In", "4e", 0.2539, 0.2539, 0.2539], ["As", "1a", 0, 0, 0], ["P", "3c", 0, 0.5, 0.5]], "starting_structure": "an ordered model of a disordered alloy, made by putting other elements into a structure from the Materials Project or the Crystallography Open Database and relaxing it with the learned potential PET-OMat"}, "defect_in_r²SCAN+rVV10": {"supercell_vectors_Å": [[-5.934, -5.934, 5.934], [-5.934, 5.934, 5.934], [-5.934, 0.0, -11.868]], "the_16_nearest_atoms_from_the_guest_by_charge_Å": {"+4": [["P", -1.4, -1.39, 1.4], ["P", 1.4, 1.41, 1.39], ["P", -1.39, 1.41, -1.4], ["As", 1.45, -1.43, -1.45], ["In", -0.01, 3.15, 0.01], ["In", -0.03, 0.05, 3.16], ["In", -3.16, 0.04, 0.02], ["In", -0.01, -3.19, 0.01], ["In", 0.0, 0.04, -3.2], ["In", 3.21, 0.03, 0.01], ["As", 1.53, -1.5, 4.47], ["P", 1.52, -4.47, 1.51], ["P", -1.51, -4.47, -1.52], ["P", -1.5, -1.49, -4.49], ["As", -4.48, -1.5, -1.54], ["P", 4.5, -1.49, 1.52]], "+3": [["P", -1.4, -1.44, 1.41], ["P", -1.4, 1.41, -1.45], ["P", 1.45, 1.41, 1.42], ["As", 1.49, -1.47, -1.47], ["In", 0.01, 3.11, 0.01], ["In", -0.01, 0.03, 3.12], ["In", -3.12, 0.04, 0.02], ["In", 0.01, -3.17, 0.0], ["In", 0.02, 0.02, -3.17], ["In", 3.2, 0.03, 0.0], ["As", -4.45, -1.52, -1.53], ["As", 1.54, -1.52, 4.45], ["P", -1.47, 4.49, 1.49], ["P", -1.48, -1.51, -4.49], ["P", -1.48, -4.48, -1.53], ["P", 1.53, -4.48, 1.5]], "+2": [["P", 1.49, 1.42, 1.41], ["P", -1.41, -1.49, 1.44], ["P", -1.4, 1.46, -1.51], ["As", 1.53, -1.48, -1.51], ["In", -3.04, 0.02, -0.02], ["In", -0.01, 0.01, 3.08], ["In", 0.01, 3.09, -0.02], ["In", 0.01, -3.15, -0.01], ["In", 0.01, 0.02, -3.17], ["In", 3.19, 0.01, -0.02], ["P", -4.45, 1.49, 1.46], ["As", -4.44, -1.52, -1.54], ["P", -1.47, 1.51, 4.46], ["As", 1.55, -1.52, 4.44], ["P", -1.46, 4.48, 1.47], ["P", -1.46, -4.48, -1.55]], "+1": [["In", -1.66, -1.62, -1.62], ["In", 1.63, 1.66, -1.61], ["In", 1.65, -1.62, 1.64], ["In", -1.63, 1.66, 1.63], ["P", 0.0, -2.86, 0.01], ["P", 2.88, 0.04, 0.02], ["P", -2.88, 0.03, 0.0], ["P", 0.0, 2.9, 0.01], ["As", -0.03, 0.03, -2.93], ["As", 0.02, 0.03, 2.95], ["In", 4.41, -1.44, -1.4], ["In", 1.47, -4.4, -1.4], ["In", -1.48, -4.4, 1.42], ["In", -4.42, -1.44, 1.42], ["In", -4.38, 1.53, -1.45], ["In", 4.38, 1.53, 1.46]]}}}, "notes": {"on all the methods": ["Charges from +4 to −4 were calculated, in a supercell of 48 atoms whose images lie 10.3 Å apart. There, at one mean-value k-point, away from Γ, VASP relaxed 117 defect structures with PBEsol, and then, with r²SCAN+rVV10, the best at each charge that the defect held. A relaxation stops, often at its first step in the second functional, once it is predicted to gain under 4 meV more in the first or 8 meV in the second (16 after its first step), and that gain is counted. One that runs out of steps may have up to 50 meV left. The size correction (after Kumagai and Oba) uses a static permittivity of 13.2. Of the structures in PBEsol, 48 began from random places, at charges of +4, +3, +2 and +1. Where PBEsol left other forms near the best there, the lowest few were relaxed in r²SCAN+rVV10 too. Last, five in PBEsol began from the best structure of a nearby charge, which led to a lower state at a charge of 0. That stage, with its finds carried to nearby charges, lowered the first supercell's own state by 0.11 eV at +1 and 0.13 eV at 0.", "Only its likeliest places and some random ones were calculated, so a lower one may have been missed.", "A guest that takes a host atom's site, and leaves that atom between the others, can count as this defect too, but the search often misses such forms. The values aren't compared with those of the two as separate defects, which may cost less.", "Only the nearest neighbours are listed, so longer bonds may be left out.", "Every value leaves out spin–orbit coupling, which in r²SCAN+rVV10 narrows the host's gap by 0.05 eV (6%).", "The host was relaxed with its symmetry kept. On a coarser k-mesh that both codes took, VASP's gap with the supercell's PAW files differs from our DFT code's in HSE06 by −0.004 eV (−0.3%), and in DD-RSH-CAM by −0.033 eV (−2.8%).", "DD-RSH-CAM's share of exact exchange comes from the electronic permittivity in r²SCAN, and wasn't made self-consistent. Fitted to the screening in the random-phase approximation on r²SCAN's bands, its inverse range is 1.20 Å⁻¹.", "The search can still miss a lower structure. In 91 settled defects of a random sample, twelve further random starting structures at each charge that they held lowered the least energy at some Fermi level by over 0.1 eV in 11, in r²SCAN's first supercell. The median of those falls was 0.4 eV (17% of the gap), and the largest 1.9 eV. Counting unstable charges too, 27 of 424 states fell by over 0.1 eV. This record's values include no such further random structures.", "At a charge of +1 and 0, the search's last stage replaced its earlier state, for a gain of under 0.5 eV. That earlier state could still be the lower in a larger supercell or a hybrid.", "To scale any error here, 0.1 eV is 8.7% of this crystal's gap in HSE06. The tests and other runs of ours that the methods' notes cite mostly used earlier builds of the programs."], "on r²SCAN+rVV10": ["Aligned by the mean electrostatic potential, HSE06's valence-band top lies 0.21 eV below r²SCAN+rVV10's, and its conduction-band bottom 0.12 eV above r²SCAN+rVV10's, whose gap is 0.81 eV with the supercell's settings. Unless it is said below, a deep level stays put while those edges move, so its depth changes by that edge's shift.", "With r²SCAN+rVV10, VASP also relaxed the states that are stable or nearly so in a larger supercell, of 96 atoms whose images lie 14.5 Å apart, and corrected them likewise. That changed their energies by −0.22 eV at +4, −0.07 eV at +3, −0.03 eV at +2 and −0.01 eV at +1. In that cell they and the perfect crystal were last relaxed with four k-points in place of one, which by itself changed their energies by up to 0.04 eV. The results include those changes, while the structures and the relaxation that follows a capture are the first cell's. Any other charge takes the change of the nearest one that was repeated. Counting from the valence-band top, the first cell alone gave (+4/+3) at 0.08 eV; (+3/+2) at 0.43 eV; (+2/+1) at 0.95 eV; (+1/0) not settled. A still larger cell might move (+4/+3) by up to as much again, either way.", "The level (+1/0) isn't given: a further electron may well be held like the one before it, but this method can't show how deeply. It isn't known whether the defect can turn negative.", "At a charge of +4, it has 3 P at 2.42 Å and 1 As at 2.50 Å. At a charge of +3, with one unpaired electron and 81% of the atoms' spin on one Ti, it has 3 P at 2.46 Å and 1 As at 2.56 Å. At a charge of +2, with two unpaired electrons and 82% of the atoms' spin on one Ti, it has 3 P at 2.49 to 2.52 Å, 1 As at 2.61 Å and 1 In at 3.04 Å. At a charge of +1, with three unpaired electrons and 86% of the atoms' spin on one Ti, it has 4 In at 2.83 Å, 4 P at 2.86 to 2.90 Å and 2 As at 2.94 Å.", "These energies put the crystal 4 meV per atom above its competing phases of other formulas, which is within the functional's error, so it is taken as level with them, which narrows the chemical potentials' range or fixes them. From its element at 0 K, whatever else that would form, it costs 1.98 eV less.", "At a charge of +3 the defect can capture an electron from the conduction-band bottom, which frees 0.67 eV. The atoms then move, by 1.6 amu^½ Å in mass-weighted distance, and give 0.16 eV to phonons, so the emission peaks at 0.52 eV. By the forces that set off that motion, the phonons' mean energy is 24 meV, and so the Huang–Rhys factor is 6.4. That makes the band 0.15 eV wide at half its height in the cold, and 0.22 eV at 300 K. The two states' parabolas cross 0.42 eV up, which is the classical barrier to capture without light. Any error in HSE06's gap passes into these energies. Stiff modes rule the phonons' mean energy, so the Huang–Rhys factor is a lower bound. This isn't the light of a transition within Ti's own d or f shells, which wasn't calculated. In our tests of an earlier version of this method in GaN, emission peaks were 0.15 to 0.9 eV too low, or 4 to 26% of its gap.", "At a charge of −2 at least one starting structure didn't settle, or moved atoms too far out for this cell, and is left out. Where Ti has a partly filled d or f shell, its levels are less sure, since r²SCAN misplaces such a shell. That near the valence-band top, and at so high a charge, (+4/+3) may not lie in the gap at all, given the error of the correction for the cell's size.", "These further numbers aren't settled. By r²SCAN+rVV10's own states, at +4, +3, +2, +1, 0, −1, −2, −3 and −4, (+1/0) lies 0.72 eV inside the conduction band.", "These numbers aren't settled, and are only for information. With the Fermi level at the valence-band top, the formation energy came out at 3.74 eV or less at a charge of 0. A bound isn't a run's energy, but that of the next charge with a weakly bound carrier added.", "With the Fermi level at the valence-band top, the formation energy is 6.54 eV at a charge of −1, 8.67 eV at −2, 11.07 eV at −3 and 13.50 eV at −4. By these runs those charges are never stable, and in a larger cell the defect may not keep them.", "The size correction reaches 2.5 eV in the first supercell, so the energy at a charge of +4 is less sure. The charge +3 is stable by only 0.12 eV, which is within this method's error, so it may not be stable at all.", "The chemical potentials rest on energies at 0 K in r²SCAN+rVV10, by our DFT code, of the elements, the host and any competing phases, each relaxed within its symmetry and searched for lower magnetic states in small cells. Those phases were picked from lists of known and predicted crystals by earlier calculations and learned potentials' estimates, so one may have been missed. Unmeasured cells that seem to be only the host with a little of the guest weren't counted."], "on HSE06": ["Our DFT code then relaxed the perfect cell and eleven of the defect's structures in HSE06, on the same lattice but without dispersion forces. The perfect cell's atoms hardly moved. The valence-band top and the gap of 1.15 eV are HSE06's by our DFT code for the crystal's own cell, whose atoms were relaxed likewise, but on a k-mesh and with its symmetry kept. That hardly changed the gap.", "At each structure's end our DFT code searched for a lower electronic state, with the net spin free. The atoms were held in that search, so it can miss a state that is lower only once they have moved. For the states that count it found none more than 0.03 eV lower.", "With r²SCAN+rVV10, VASP also relaxed the states that are stable or nearly so in a larger supercell, of 96 atoms whose images lie 14.5 Å apart, and corrected them likewise. That changed their energies by −0.22 eV at +4, −0.07 eV at +3, −0.03 eV at +2 and −0.01 eV at +1. In that cell they and the perfect crystal were last relaxed with four k-points in place of one, which by itself changed their energies by up to 0.04 eV. HSE06 wasn't run in that cell, and its energies at those charges are given the same changes. A still larger cell might move a level by up to as much again, either way. Any other charge takes the change of the nearest one that was repeated.", "As the Fermi level rises through the gap, the defect's charge goes from +4 to +3, then +2, then +1, then 0. (+4/+3) lies 0.04 eV above the valence-band top and 1.11 eV below the conduction-band bottom. (+3/+2) lies 0.42 eV above the valence-band top and 0.72 eV below the conduction-band bottom. (+2/+1) lies 1.06 eV above the valence-band top and 0.08 eV below the conduction-band bottom. (+1/0) isn't settled: at a charge of 0, a further electron may well be held like the one before it, but this method can't show by how much. It isn't known whether the defect can turn negative.", "Counting from the valence-band top, the study from r²SCAN+rVV10's energies, in the same gap, has (+4/+3) at 0.24 eV; (+3/+2) at 0.47 eV; (+2/+1) at 0.97 eV; (+1/0) not settled.", "At a charge of +4, it has 3 P at 2.41 Å and 1 As at 2.49 Å. At a charge of +3, with one unpaired electron and 81% of the atoms' spin on one Ti, it has 3 P at 2.45 to 2.50 Å and 1 As at 2.58 Å. At a charge of +2, with two unpaired electrons and 70% of the atoms' spin on one Ti, it has 3 P at 2.50 to 2.54 Å, 1 As at 2.61 Å and 1 In at 3.04 Å. At a charge of +1, with three unpaired electrons and 68% of the atoms' spin on one Ti, it has 4 In at 2.83 Å, 4 P at 2.86 to 2.90 Å and 2 As at 2.94 Å.", "The defect's own relaxation in HSE06 gained 0.01 eV at +4, 0.03 eV at +3, 0.01 eV at +2, 0.00 eV at +1, 0.02 eV at 0, 0.24 eV at −1, 0.04 eV at −2, 0.12 eV at −3 and 0.02 eV at −4.", "At a charge of +3 the defect can capture an electron from the conduction-band bottom, which frees 0.72 eV. The atoms then move, by 2.0 amu^½ Å in mass-weighted distance, and give 0.15 eV to phonons, so the emission peaks at 0.57 eV. By the forces that set off that motion, the phonons' mean energy is 31 meV, and so the Huang–Rhys factor is 4.8. That makes the band 0.16 eV wide at half its height in the cold, and 0.22 eV at 300 K. The two states' parabolas cross 0.54 eV up, which is the classical barrier to capture without light. Any error in HSE06's gap passes into these energies. Stiff modes rule the phonons' mean energy, so the Huang–Rhys factor is a lower bound. This isn't the light of a transition within Ti's own d or f shells, which wasn't calculated. This hybrid's light, as it's calculated here, wasn't checked against measurement.", "At a charge of −2 at least one starting structure didn't settle, or moved atoms too far out for this cell, and is left out. Where Ti has a partly filled d or f shell, its levels are less sure, since its starting structures and spins come from semilocal functionals, and a hybrid too can misplace such a shell. That near the valence-band top, and at so high a charge, (+4/+3) may not lie in the gap at all, given the error of the correction for the cell's size.", "These further numbers aren't settled. By HSE06's own states, at +4, +3, +2, +1, 0, −1, −2, −3 and −4, (+1/0) lies 0.86 eV inside the conduction band."], "on DD-RSH-CAM": ["Our DFT code then relaxed the perfect cell and eleven of the defect's structures in DD-RSH-CAM, on the same lattice but without dispersion forces. The perfect cell's atoms hardly moved. The valence-band top and the gap of 1.18 eV are DD-RSH-CAM's by our DFT code for the crystal's own cell, whose atoms were relaxed likewise, but on a k-mesh and with its symmetry kept. That hardly changed the gap. DD-RSH-CAM's share of exact exchange falls from 100% at short range to 10% at long range, which is the inverse of the crystal's electronic permittivity, and is half way between at 0.4 Å.", "At each structure's end our DFT code searched for a lower electronic state, with the net spin free. The atoms were held in that search, so it can miss a state that is lower only once they have moved. For the states that count it found none more than 0.03 eV lower.", "With r²SCAN+rVV10, VASP also relaxed the states that are stable or nearly so in a larger supercell, of 96 atoms whose images lie 14.5 Å apart, and corrected them likewise. That changed their energies by −0.22 eV at +4, −0.07 eV at +3, −0.03 eV at +2 and −0.01 eV at +1. In that cell they and the perfect crystal were last relaxed with four k-points in place of one, which by itself changed their energies by up to 0.04 eV. DD-RSH-CAM wasn't run in that cell, and its energies at those charges are given the same changes. A still larger cell might move a level by up to as much again, either way. Any other charge takes the change of the nearest one that was repeated.", "As the Fermi level rises through the gap, the defect's charge seems to go from +3 to +2, then +1, then 0. (+3/+2) lies 0.38 eV above the valence-band top and 0.80 eV below the conduction-band bottom. (+2/+1) isn't settled: at a charge of +1, a further electron may well be held like the one before it, but this method can't show by how much. (+1/0) isn't settled: at a charge of +1, a further electron may well be held like the one before it, but this method can't show by how much. It isn't known whether the defect can turn negative.", "Counting from the valence-band top, the study from r²SCAN+rVV10's energies, in HSE06's gap of 1.1 eV, has (+4/+3) at 0.24 eV; (+3/+2) at 0.47 eV; (+2/+1) at 0.97 eV; (+1/0) not settled. That puts (+4/+3) 0.91 eV, (+3/+2) 0.67 eV and (+2/+1) 0.17 eV below HSE06's conduction-band bottom.", "At a charge of +3, with one unpaired electron and 87% of the atoms' spin on one Ti, it has 3 P at 2.46 to 2.50 Å and 1 As at 2.58 Å. At a charge of +2, with two unpaired electrons and 74% of the atoms' spin on one Ti, it has 3 P at 2.51 to 2.55 Å, 1 As at 2.62 Å and 1 In at 3.06 Å.", "The defect's own relaxation in DD-RSH-CAM gained 0.01 eV at +4, 0.02 eV at +3, 0.03 eV at +2, 0.00 eV at +1, 0.07 eV at 0, 0.06 eV at −1, 0.06 eV at −2, 0.14 eV at −3 and 0.02 eV at −4.", "At a charge of +3 the defect can capture an electron from the conduction-band bottom, which frees 0.80 eV. The atoms then move, by 1.9 amu^½ Å in mass-weighted distance, and give 0.17 eV to phonons, so the emission peaks at 0.63 eV. By the forces that set off that motion, the phonons' mean energy is 33 meV, and so the Huang–Rhys factor is 5.1. That makes the band 0.18 eV wide at half its height in the cold, and 0.23 eV at 300 K. The two states' parabolas cross 0.59 eV up, which is the classical barrier to capture without light. Any error in DD-RSH-CAM's gap passes into these energies. Stiff modes rule the phonons' mean energy, so the Huang–Rhys factor is a lower bound. This isn't the light of a transition within Ti's own d or f shells, which wasn't calculated. This hybrid's light, as it's calculated here, wasn't checked against measurement.", "At a charge of −2 at least one starting structure didn't settle, or moved atoms too far out for this cell, and is left out. Where Ti has a partly filled d or f shell, its levels are less sure, since its starting structures and spins come from semilocal functionals, and a hybrid too can misplace such a shell.", "These further numbers aren't settled. By DD-RSH-CAM's own states, at +4, +3, +2, +1, 0, −1, −2, −3 and −4, (+2/+1) lies 0.02 eV inside the conduction band, and (+1/0) lies 0.92 eV inside the conduction band."]}, "run_times": ["HSE06 single point, with a search for lower states, in our DFT code, 2 runs (48 to 49 atoms): 427 to 2,379 s each on 8 vCPUs (Intel Xeon).", "HSE06 relaxation, with a search for lower states, in our DFT code, 13 runs (48 to 49 atoms): 223 to 3,099 s each on 8 vCPUs (AMD EPYC, Intel Xeon).", "HSE06 band edges of the host in our DFT code, 2 runs (8 atoms): 19 to 23 s each on 16 vCPUs (Intel Xeon).", "HSE06 relaxation of the host's own cell in our DFT code (8 atoms): 31 s on 8 vCPUs (Intel Xeon).", "DD-RSH-CAM single point, with a search for lower states, in our DFT code, 2 runs (48 to 49 atoms): 555 to 2,938 s each on 8 vCPUs (Intel Xeon).", "DD-RSH-CAM relaxation, with a search for lower states, in our DFT code, 12 runs (48 to 49 atoms): 257 to 4,023 s each on 8 vCPUs (AMD EPYC, Intel Xeon).", "DD-RSH-CAM band edges of the host in our DFT code, 2 runs (8 atoms): 21 to 28 s each on 16 vCPUs (AMD EPYC, Intel Xeon).", "DD-RSH-CAM relaxation of the host's own cell in our DFT code (8 atoms): 18 s on 8 vCPUs (AMD EPYC).", "HSE06 single point of a reference in our DFT code (2 atoms): 21 s on 8 vCPUs (AMD EPYC).", "r²SCAN+rVV10 single point, with a search for lower states, in our DFT code, 5 runs (48 to 49 atoms): 34 to 153 s each on 8 vCPUs (AMD EPYC, Intel Xeon).", "r²SCAN+rVV10 single point of a reference in our DFT code (2 atoms): 9 s on 8 vCPUs (AMD EPYC).", "G₀W₀ of the host in our DFT code (8 atoms): 25 s on 16 vCPUs (Intel Xeon).", "G₀W₀ of a doped supercell in our DFT code (49 atoms): 132 s on 16 vCPUs (AMD EPYC)."]}